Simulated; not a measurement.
{"formula": "KGa(PO4)F", "space_group": "Pna2_1", "property": "orbital make-up of the electronic states", "method": {"name": "r²SCAN, with Löwdin's projections of the states", "program": "our DFT code", "known_error": "In our tests on 61 crystals, our DFT code and VASP agreed within 0.05 eV on a centre and 1 point on a share nine times in ten, but another choice of orbitals often changes a share by 10 to 60% of itself, and typically moves a centre by 0.1 eV, or by 0.3 for an early metal's d and 0.7 for a metal's p."}, "notes": ["Our DFT code projects the states on free atoms' orbitals, made orthogonal by Löwdin's method, and our own script averages over energy, so counts and shares are approximate.", "A shell's centre is the mean energy of the middle 80% of its filled states, over all its element's atoms, and its marks are the means around their 10% and 90% points. Its count includes its share of the bonds, so a formally empty shell has one too.", "What a shell has below the lowest energy that is counted, as in the 2s bands of N, O and F, is left out, so its count can be short.", "Energies are from the valence-band top, and states are counted down to −12 eV, or −17 for K 3p and Ga 4s. A shell may have gaps between its marks, so its centre is a mean and needn't be a level. Weight in a distant band can pull a mark far out, and the centre too.", "The shares of the highest filled and the lowest empty state are means over any states that are degenerate with them. Those within 0.3 eV can differ, since a flatter band nearby can outweigh that state.", "The remaining notes are on the crystal's structure and ground state.", "The gap in r²SCAN is typically 20 to 30% too narrow, by our tests."], "caution": "Some of these results are doubtful; see the notes after them.", "structure": {"cell": {"a": 12.714, "b": 6.302, "c": 10.464}, "sites": [["K", "4a", 0.1044, 0.1927, 0], ["K", "4a", 0.1209, 0.7744, 0.2562], ["Ga", "4a", 0.1121, 0.495, 0.5546], ["Ga", "4a", 0.2468, 0.7518, 0.8051], ["P", "4a", -0.0002, 0.328, 0.3043], ["P", "4a", 0.1841, 0.0003, 0.5529], ["O", "4a", 0.0112, 0.5312, 0.6845], ["O", "4a", 0.0134, 0.4826, 0.4173], ["O", "4a", 0.0968, 0.8141, 0.8236], ["O", "4a", 0.0987, 0.1904, 0.2874], ["O", "4a", 0.1139, 0.8071, 0.5241], ["O", "4a", 0.1144, 0.1927, 0.5813], ["O", "4a", 0.2417, 0.4514, 0.1662], ["O", "4a", 0.2428, 0.5406, 0.9369], ["F", "4a", 0.2263, 0.48, 0.4258], ["F", "4a", 0.229, 0.5277, 0.6756]], "relaxed_in": "r²SCAN", "starting_structure": "a calculated one from the Materials Project"}, "values": {"filled_shells": {"K 3p": {"electrons_per_atom": 6.0, "centre_eV": -10.97, "lower_mark_eV": -11.1, "upper_mark_eV": -10.9}, "Ga 4s": {"electrons_per_atom": 0.5, "centre_eV": -7.16, "lower_mark_eV": -8.6, "upper_mark_eV": -3.7}, "Ga 4p": {"electrons_per_atom": 0.7, "centre_eV": -5.03, "lower_mark_eV": -7.6, "upper_mark_eV": -2.1}, "P 3p": {"electrons_per_atom": 1.1, "centre_eV": -4.71, "lower_mark_eV": -6.5, "upper_mark_eV": -2.5}, "O 2p": {"electrons_per_atom": 5.0, "centre_eV": -2.4, "lower_mark_eV": -6.2, "upper_mark_eV": -0.3}, "F 2p": {"electrons_per_atom": 5.6, "centre_eV": -3.76, "lower_mark_eV": -5.8, "upper_mark_eV": -2.2}}, "shares_within_0.3_eV_of_the_valence_band_top_percent": {"O 2p": 97, "F 2p": 1, "the rest": 2}, "shares_within_0.3_eV_of_the_conduction_band_bottom_percent": {"Ga 4s": 26, "O 2p": 6, "Ga 4p": 1, "F 2p": 1, "the rest": 65}, "shares_of_the_highest_filled_state_percent": {"O 2p": 97, "F 2p": 1, "the rest": 1}, "shares_of_the_lowest_empty_state_percent": {"Ga 4s": 25, "O 2p": 4, "F 2p": 1, "Ga 4p": 1, "the rest": 68}}, "ground_state": {"method": "r²SCAN", "program": "our DFT code", "energy_above_hull_meV_per_atom": 0, "magnetic_order": "none"}, "notes_on_the_results": {"notes": ["The highest energy at which K 3p holds most of the states is −10.79 eV, and the next band begins 1.80 eV above that.", "The rest of the states lies in shells that aren't named, such as most elements' outer s, or in no orbital, as between the atoms. At the conduction-band bottom it is so large that the named shells are a poor description. Most metals' empty p shells aren't projected on, so their neighbours' counts and shares take in part of that weight."]}, "run_times": {"this_property": ["Our DFT code, r²SCAN single point with density of states (64 atoms, 36 k-points, 270-point k-mesh for the density of states): 7.4 min on 16 vCPUs (AMD EPYC)."]}}